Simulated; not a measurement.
{"formula": "Ga2Se3", "space_group": "C2/m", "property": "Bader charges", "method": {"name": "r²SCAN+rVV10, with Bader's analysis of the density", "program": "our DFT code", "known_error": "In our tests on over 100 crystals, our DFT code's and VASP's mean charges of an element differed by 0.01 e in the median, and by about 0.3 e at most, in perchlorates, where our DFT code's match a calculation with all the electrons."}, "notes": ["Sites are numbered by element in the order of the structure's list, and are given only where an element's atoms differ by 0.05 e or more.", "A Bader charge is not an oxidation state: in a salt it's usually smaller, and in an alloy it also counts how the atoms share the space.", "Our own script averages the atoms' charges, and gives any maximum of the density on a bond between two like atoms of a non-metal or metalloid to those atoms.", "The remaining notes are on the crystal's structure and ground state.", "The gap in r²SCAN+rVV10 is typically 20 to 30% too narrow, by our tests."], "caution": "The crystal's structure or ground state is in some doubt; see the notes after the results.", "structure": {"cell": {"a": 13.475, "b": 3.69, "c": 10.163, "beta": 97.5}, "sites": [["Ga", "4i", 0.1668, 0, 0.414], ["Ga", "4i", 0.3253, 0, 0.9329], ["Se", "4i", 0.1393, 0, 0.9119], ["Se", "4i", 0.3479, 0, 0.4128], ["Se", "4i", 0.4089, 0, 0.7447]], "relaxed_in": "r²SCAN+rVV10", "starting_structure": "a calculated one from the Open Quantum Materials Database"}, "values": {"mean_charges_e": {"Ga": 1.08, "Se": -0.72}, "charges_of_unlike_sites_e": {"Ga1": 1.1, "Ga2": 1.05}, "mean_basin_volumes_Å3": {"Ga": 14.3, "Se": 32.2}}, "ground_state": {"method": "r²SCAN+rVV10", "program": "our DFT code", "energy_above_hull_meV_per_atom": 91, "magnetic_order": "none"}, "notes_on_the_results": {"notes": ["The remaining notes are on the crystal's structure and ground state.", "The crystal lies 91 meV per atom above another structure of this formula, a measured one (COD 2020137) in space group Cc."]}, "run_times": {"this_property": ["Our DFT code, r²SCAN+rVV10 single point with Bader charges (10 atoms, 160 k-points): 11 s on 16 vCPUs (AMD EPYC)."]}}